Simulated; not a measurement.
{"formula": "La2SeF4", "space_group": "R-3m", "property": "electric field gradients and quadrupole couplings", "method": {"name": "r²SCAN", "program": "dft", "known_error": "In our tests on 74 crystals, 83 quadrupole couplings of various elements lay typically 10% from the measured ones, and within 25% four times in five, though small ones can be far off."}, "notes": ["The gradients are for atoms at rest. Vzz is the tensor's principal value of largest size. A coupling is the size of eQVzz/h, for the isotope's tabulated quadrupole moment Q (Stone, IAEA, INDC(NDS)-0833, 2021). A site's number counts its element's sites in the structure's order.", "The remaining notes are on the crystal's structure and ground state.", "The gap of a halide in r²SCAN is typically 25 to 35% too narrow, by our tests."], "values": {"sites": {"La": {"Vzz_1e21_V_per_m2": 6.46, "asymmetry": 0.0, "Vzz_axis": "along c (towards a neighbouring F)", "isotope": "139La", "quadrupole_coupling_size_MHz": 32.2, "highest_NQR_line_MHz": 6.89}, "Se": {"Vzz_1e21_V_per_m2": -1.07, "asymmetry": 0.0}, "F1": {"Vzz_1e21_V_per_m2": 1.53, "asymmetry": 0.0}, "F2": {"Vzz_1e21_V_per_m2": -2.85, "asymmetry": 0.0}}}, "structure": {"cell": {"a": 4.186, "c": 23.311}, "sites": [["La", "6c", 0, 0, 0.2429], ["Se", "3a", 0, 0, 0], ["F", "6c", 0, 0, 0.1389], ["F", "6c", 0, 0, 0.4317]], "relaxed_in": "r²SCAN", "starting_structure": "a calculated one, made by putting other elements into a structure from the Materials Project or the Crystallography Open Database and relaxing it with the learned potential PET-OMat"}, "ground_state": {"method": "r²SCAN", "program": "dft", "energy_above_hull_meV_per_atom": 0, "magnetic_order": "none"}, "run_times": {"this_property": ["r²SCAN single point with electric field gradients (7 atoms, 392 k-points): 8 s on 4 vCPUs (AMD EPYC)."]}}